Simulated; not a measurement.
{"formula": "Ba4Y2Cu5FeO14", "space_group": "Cmmm", "property": "Bader charges", "method": {"name": "r²SCAN+U (U = 3 eV on Cu and 2.5 eV on Fe), with Bader's analysis of the density", "program": "our DFT code", "known_error": "In our tests on over 100 crystals, our DFT code's and VASP's mean charges of an element differed by 0.01 e in the median, and by about 0.3 e at most, in perchlorates, where our DFT code's match a calculation with all the electrons."}, "notes": ["Sites are numbered by element in the order of the structure's list, and are given only where an element's atoms differ by 0.05 e or more.", "A Bader charge is not an oxidation state: in a salt it's usually smaller, and in an alloy it also counts how the atoms share the space.", "Our own script averages the atoms' charges, and gives any maximum of the density on a bond between two like atoms of a non-metal or metalloid to those atoms.", "Electrons between the atoms, as in an electride, count as an atom's unless the density has a maximum there.", "The remaining notes are on the crystal's structure and ground state.", "r²SCAN+U can choose the wrong magnetic order, or give one to a crystal that really has none."], "caution": "The crystal's structure or ground state is in some doubt; see the notes after the results.", "structure": {"cell": {"a": 7.732, "b": 23.451, "c": 3.842}, "sites": [["Ba", "8p", 0.2486, 0.4067, 0], ["Y", "4e", 0.25, 0.25, 0], ["Cu", "2c", 0.5, 0, 0.5], ["Cu", "4j", 0, 0.1792, 0.5], ["Cu", "4j", 0, 0.3213, 0.5], ["Fe", "2d", 0, 0, 0.5], ["O", "4h", 0.2483, 0, 0.5], ["O", "4i", 0, 0.1893, 0], ["O", "4i", 0, 0.3109, 0], ["O", "4j", 0, 0.0777, 0.5], ["O", "4j", 0, 0.4209, 0.5], ["O", "8q", 0.25, 0.1894, 0.5]], "relaxed_in": "r²SCAN+U (U = 3 eV on Cu and 2.5 eV on Fe)", "starting_structure": "a calculated one from the Materials Project"}, "values": {"mean_charges_e": {"Ba": 1.56, "Y": 2.25, "Cu": 1.11, "Fe": 1.42, "O": -1.26}, "charges_of_unlike_sites_e": {"O1": -1.19, "O2": -1.29, "O3": -1.29, "O4": -1.27, "O5": -1.23, "O6": -1.29}, "mean_basin_volumes_Å3": {"Ba": 22.0, "Y": 11.8, "Cu": 10.2, "Fe": 12.2, "O": 12.4}}, "ground_state": {"method": "r²SCAN+U", "program": "our DFT code", "energy_above_hull_meV_per_atom": 31, "magnetic_order": "antiferromagnetic"}, "notes_on_the_results": {"notes": ["The remaining notes are on the crystal's structure and ground state.", "The crystal's relaxation began in space group C2/m with 26 atoms in the primitive cell, and ended within 0.03 Å of the higher symmetry of space group Cmmm.", "The crystal comes out as a metal with its U, which suits insulators: a U favours moments, and an order of charges or orbitals that would open a gap can be missed."]}, "run_times": {"this_property": ["Our DFT code, r²SCAN+U single point with Bader charges (52 atoms, 135 k-points, spin-polarised): 16 min on 16 vCPUs (Intel Xeon)."]}}